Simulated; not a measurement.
{"title": "Infrared bands before and after a step. Inhibitor's displacement, on α-cristobalite SiO₂(101) with 4.9 single silanols per nm²: first SiMe₃(NMe₂) binds at O–H and loses NMe₂ as HNMe₂; and in this step AlMe₃ monomer displaces the grafted silyl group, which leaves with Me", "sort": "inhibitor's displacement", "process": "Steps of this sort occur in area-selective deposition. These molecules and this surface are one of many combinations that were calculated for comparison, and need not be a working process.", "equation": "O–SiMe₃* + AlMe₃ → O–AlMe₂* + SiMe₄", "notation": "A star marks what is bound to the surface. The atoms before a grafted atom count the surface's hydrogens that its ligands have taken, and it may be bonded to more. Me is methyl and NMe₂ is dimethylamido. AlMe₃ arrives as a monomer.", "surface": "α-cristobalite SiO₂(101) with 4.9 single silanols per nm², carrying the product of O–H* + SiMe₃(NMe₂) → O–SiMe₃* + HNMe₂. Its Si atom is bonded to one O of the face's own", "molecules": ["SiMe₃(NMe₂), (dimethylamino)trimethylsilane (DMATMS)", "AlMe₃, trimethylaluminium (TMA)"], "series": [{"series": "on several surfaces: first SiMe₃(NMe₂) binds at X–H and loses NMe₂ as HNMe₂; and in this step AlMe₃ monomer displaces the grafted silyl group, which leaves with Me", "what_changes": "the surface", "here": "α-cristobalite SiO₂(101) with 4.9 single silanols per nm²"}, {"series": "on α-cristobalite SiO₂(101) with 4.9 single silanols per nm²: first SiMe₃(NMe₂) binds at O–H and loses NMe₂ as HNMe₂; and in this step MMe₃ displaces the grafted silyl group, which leaves with Me", "what_changes": "the central atom M", "here": "Al (monomer)"}, {"series": "on α-cristobalite SiO₂(101) with 4.9 single silanols per nm²: first SiMe₃(NMe₂) binds at O–H and loses NMe₂ as HNMe₂; and in this step AlL₃ displaces the grafted silyl group, which leaves with L", "what_changes": "the ligand L", "here": "Me (monomer)"}, {"series": "on α-cristobalite SiO₂(101) with 4.9 single silanols per nm²: first SiMe₃(NMe₂) binds at O–H and loses NMe₂ as HNMe₂; and in this step a precursor of Al displaces the grafted silyl group, which leaves with Me", "what_changes": "the rest of the precursor", "here": "AlMe₃ monomer"}], "method": {"structures": "The slab was cut from the bulk crystal, with two sheets of tetrahedra. Its lowest layers are held at the bulk's places, and their cut bonds are capped with H. Its top was annealed with the learned potential PET-MAD-S 1.6, and r²SCAN+rVV10 then chose among several forms. The cell has r²SCAN+rVV10's own lattice constants. A learned potential (or in a few steps a rule) proposed the step's product, and r²SCAN+rVV10 in our DFT code relaxed it and the surface before the step. Lower forms may exist. The periodic cell is 12.86 by 12.86 Å at 99°, with about 10 Å of vacuum along z. For this record each method relaxed all but the 40 held atoms again, in that same cell, by our quasi-Newton optimiser on VASP's forces, to 0.015 eV/Å unless a doubt says otherwise.", "dft": "Plane-wave PAW DFT in VASP 6.6.1, with a cutoff of 520 eV, the Γ point alone, Gaussian smearing of 0.01 eV, a dipole correction, and no spin unless a note says so. A value is r²SCAN+rVV10's unless it names another method.", "vibrations": "Each method's force constants are from central differences of its forces, at ±0.03 Å, or ±0.015 Å for an H on C, N, O, F or another H. Only the atoms whose positions are listed move: the added and the reacting groups, some other groups whose bond to H the step stretches, shortens or turns, and some of the atoms that hold them. The others are held in place, and atoms that a translation of the slab relates share their constants.", "bands": "A band gathers nearby modes with one assignment, and gives their summed intensity and their mean wavenumber, weighted by the intensities of r²SCAN+rVV10's modes. Another method's modes, and those with every moving H replaced by D, are matched by overlap, and left out where that is poor. Modes under 300 cm⁻¹ aren't given, nor the slab's own, nor most that are dark because like groups move out of phase. A band's coupling is the kinetic energy that the held neighbours would have as free masses, as a share of its own. It's stated from 4%, where the band is less sure, and the band is left out from 8%, or from 30% for a ligand's own motion. Some that are given still lie among the slab's own phonons, and would mix with them.", "assignments": "Our code makes the assignments, by each bond's share of the potential energy and the bends' kinetic energies. Shares are rough for bends, and for bonds in a ring or a bridge, so a name with a share under half is unsure too. “On” lists a group's bonded neighbours, and a dash says nothing of a bond's order. Symmetric and antisymmetric compare a bridge's bonds to like atoms, and otherwise the like bonds of the atom that is named first. A skeletal bend changes the directions of the named atom's bonds to heavy atoms. Its share is scaled down above 1100 cm⁻¹, where such motion is mostly recoil. A group is called hydrogen-bonded if its H points towards a C, N, O or F within 2.2 Å, and weakly so within 2.6 Å. Those limits are 2.3 and 2.9 Å for a heavier chalcogen or halogen, and 1.8 and 2.05 Å for a hydride. A force constant is the Cartesian one between the bond's two atoms, along the bond, and not a valence one.", "intensities": "An intensity is the usual double-harmonic one, per mole of cells, for only the named directions of the field. The normal one is from the slope of the whole cell's dipole, so it includes the slab's screening, and is that for a field in the vacuum. That slope is found from the forces in fields of ±0.1 V/Å in PBEsol, and otherwise from the displacements. The in-plane one sums both directions, from PBEsol's Born charges by perturbation theory, with no dipole correction. These are rough on so few k-points, and what their sum misses zero by is taken off the slab's own heavy atoms.", "anharmonicity": "“With anharmonicity” is an estimate for stretches of H, which takes each bond as a Morse oscillator whose exponent is from DFT's forces at ±0.06 Å, with one exponent for all of a carbon's H. It's rough for hydrogen-bonded groups."}, "known_errors": ["Against 27 measured bands of groups on oxides and nitrides, mostly as powders or films, r²SCAN+rVV10's wavenumbers (with anharmonicity for stretches of H, and otherwise harmonic) are a median 1.5% off, or 27 cm⁻¹, with 11 too high. 25 are within 6%, and the worst is 9% off. Of 24 differences of 20 cm⁻¹ or more between like bands, 19 have the right sign, and their median error is 60%. 2 more measured bands couldn't be matched with a calculated one. 1 hadn't finished, and couldn't turn the verdict. That missed our marks, which were a median of 2.5%, nine in ten within 6%, four signs in five, and differences to 50%.", "Intensities weren't checked on surfaces. In 21 measured bands of 8 small gases, r²SCAN+rVV10's are a median 18% off, and lie between 0.7 and 1.6 times the measured ones, which are themselves unsure by 10 to 20%.", "The former's intensities of over 10 km/mol changed by a median of under 1% (at most 87%).", "The former's intensities of over 10 km/mol changed by a median 3% (at most 25%).", "Wavenumbers are unscaled, and are for this one structure at rest, with its periodic images moving in phase. Overtones, Fermi resonances, line widths, temperature, other conformers and sites, and coupling to groups that are held are all left out."], "before_the_step": {"moving_atoms": "Si₆C₃H₁₃O₅", "modes_given": "39 of 81", "bands": [{"assignment": "O–H stretch of OH on Si", "at": "O105", "modes": 1, "harmonic_per_cm": {"r²SCAN+rVV10": 3783, "rev-vdW-DF2": 3653, "PBEsol": 3651}, "with_anharmonicity_per_cm": 3594, "harmonic_with_D_per_cm": 2755, "bond_Å": {"r²SCAN+rVV10": 0.963, "rev-vdW-DF2": 0.974, "PBEsol": 0.975}, "force_constant_eV_per_Å2": 48.9}, {"assignment": "O–H stretch of weakly hydrogen-bonded OH on Si", "at": "O104 O106", "modes": 2, "harmonic_per_cm": {"r²SCAN+rVV10": 3751, "rev-vdW-DF2": 3608, "PBEsol": 3574}, "range_per_cm": [3742, 3760], "with_anharmonicity_per_cm": 3556, "harmonic_with_D_per_cm": 2732, "bond_Å": {"r²SCAN+rVV10": 0.965, "rev-vdW-DF2": 0.977, "PBEsol": 0.98}, "force_constant_eV_per_Å2": 48.6, "hydrogen_bond": "2.42 Å from H to O"}, {"assignment": "O–H stretch of weakly hydrogen-bonded OH on Si", "at": "O97", "modes": 1, "harmonic_per_cm": {"r²SCAN+rVV10": 3696, "rev-vdW-DF2": 3542, "PBEsol": 3506}, "with_anharmonicity_per_cm": 3499, "harmonic_with_D_per_cm": 2692, "bond_Å": {"r²SCAN+rVV10": 0.968, "rev-vdW-DF2": 0.981, "PBEsol": 0.984}, "force_constant_eV_per_Å2": 47.1, "hydrogen_bond": "2.34 Å from H to O"}, {"assignment": "antisymmetric C–H stretch of CH₃ on Si", "at": "C113 C117 C121", "modes": 6, "harmonic_per_cm": {"r²SCAN+rVV10": 3094, "rev-vdW-DF2": 3010, "PBEsol": 3036}, "range_per_cm": [3089, 3098], "by_field_per_cm": {"normal": 3097, "in_plane": 3091}, "with_anharmonicity_per_cm": 2968, "harmonic_with_D_per_cm": 2288, "normal_intensity_km_per_mol": {"r²SCAN+rVV10": 17, "rev-vdW-DF2": 14, "PBEsol": 7.8}, "in_plane_intensity_km_per_mol": {"PBEsol": 15}, "bond_Å": {"r²SCAN+rVV10": 1.095, "rev-vdW-DF2": 1.103, "PBEsol": 1.104}, "force_constant_eV_per_Å2": 30.0}, {"assignment": "symmetric C–H stretch of CH₃ on Si", "at": "C113 C117 C121", "modes": 3, "harmonic_per_cm": {"r²SCAN+rVV10": 3008, "rev-vdW-DF2": 2931, "PBEsol": 2945}, "with_anharmonicity_per_cm": 2882, "harmonic_with_D_per_cm": 2162, "normal_intensity_km_per_mol": {"r²SCAN+rVV10": 2.1, "rev-vdW-DF2": 2.5, "PBEsol": 1.6}, "in_plane_intensity_km_per_mol": {"PBEsol": 6.9}, "bond_Å": {"r²SCAN+rVV10": 1.095, "rev-vdW-DF2": 1.103, "PBEsol": 1.104}, "force_constant_eV_per_Å2": 30.0}, {"assignment": "antisymmetric deformation of CH₃ on Si", "at": "C113 C117 C121", "modes": 6, "harmonic_per_cm": {"r²SCAN+rVV10": 1455, "rev-vdW-DF2": 1414, "PBEsol": 1388}, "range_per_cm": [1434, 1465], "by_field_per_cm": {"normal": 1460, "in_plane": 1449}, "harmonic_with_D_per_cm": 1049, "normal_intensity_km_per_mol": {"r²SCAN+rVV10": 9.4, "rev-vdW-DF2": 9.1, "PBEsol": 11}, "in_plane_intensity_km_per_mol": {"PBEsol": 6.3}}, {"assignment": "umbrella of CH₃ on Si", "at": "C113 C117 C121", "modes": 3, "harmonic_per_cm": {"r²SCAN+rVV10": 1272, "rev-vdW-DF2": 1243, "PBEsol": 1216}, "range_per_cm": [1268, 1279], "harmonic_with_D_per_cm": 1013, "normal_intensity_km_per_mol": {"r²SCAN+rVV10": 19, "rev-vdW-DF2": 17, "PBEsol": 20}, "in_plane_intensity_km_per_mol": {"PBEsol": 100}}, {"assignment": "antisymmetric Si–O stretch of O on two Si", "at": "O98", "modes": 1, "harmonic_per_cm": {"r²SCAN+rVV10": 1085, "rev-vdW-DF2": 1042, "PBEsol": 1056}, "harmonic_with_D_per_cm": 1085, "normal_intensity_km_per_mol": {"r²SCAN+rVV10": 350, "rev-vdW-DF2": 340, "PBEsol": 350}, "in_plane_intensity_km_per_mol": {"PBEsol": 12}, "bond_Å": {"r²SCAN+rVV10": 1.626, "rev-vdW-DF2": 1.64, "PBEsol": 1.637}, "force_constant_eV_per_Å2": 25.6}, {"assignment": "bend of OH on Si", "at": "O97 O104 O106", "share_percent": 45, "mixed_with": "Si–O stretch of OH on Si (34%); motion of the slab's own bonds (20%)", "modes": 2, "harmonic_per_cm": {"r²SCAN+rVV10": 976, "rev-vdW-DF2": 965, "PBEsol": 978}, "range_per_cm": [964, 984], "normal_intensity_km_per_mol": {"r²SCAN+rVV10": 0.5, "rev-vdW-DF2": 14, "PBEsol": 11}}, {"assignment": "Si–O stretch of OH on Si", "at": "O97 O104 O105 O106", "share_percent": 52, "mixed_with": "bend of OH on Si (26%); motion of the slab's own bonds (19%)", "modes": 5, "harmonic_per_cm": {"r²SCAN+rVV10": 920, "rev-vdW-DF2": 895, "PBEsol": 903}, "range_per_cm": [894, 976], "harmonic_with_D_per_cm": 902, "bond_Å": {"r²SCAN+rVV10": 1.629, "rev-vdW-DF2": 1.644, "PBEsol": 1.64}, "force_constant_eV_per_Å2": 26.4}, {"assignment": "bend of OH on Si", "at": "O104", "share_percent": 39, "mixed_with": "Si–O stretch of OH on Si (36%); motion of the slab's own bonds (16%)", "modes": 1, "harmonic_per_cm": {"r²SCAN+rVV10": 885, "rev-vdW-DF2": 866, "PBEsol": 874}, "normal_intensity_km_per_mol": {"r²SCAN+rVV10": 0.4, "rev-vdW-DF2": 0.5, "PBEsol": 6.7}, "in_plane_intensity_km_per_mol": {"PBEsol": 44}}, {"assignment": "rock of CH₃ on Si", "at": "C113 C117 C121", "share_percent": 68, "modes": 3, "harmonic_per_cm": {"r²SCAN+rVV10": 856, "rev-vdW-DF2": 839, "PBEsol": 830}, "range_per_cm": [852, 875], "by_field_per_cm": {"normal": 875, "in_plane": 855}, "normal_intensity_km_per_mol": {"r²SCAN+rVV10": 25, "rev-vdW-DF2": 24, "PBEsol": 40}}, {"assignment": "rock of CH₃ on Si", "at": "C113 C117 C121", "share_percent": 58, "mixed_with": "antisymmetric Si–C stretch of CH₃ on Si (27%)", "modes": 2, "harmonic_per_cm": {"r²SCAN+rVV10": 763, "rev-vdW-DF2": 748, "PBEsol": 740}, "range_per_cm": [758, 768], "harmonic_with_D_per_cm": 622, "normal_intensity_km_per_mol": {"r²SCAN+rVV10": 0.2, "rev-vdW-DF2": 0.3, "PBEsol": 0.2}, "in_plane_intensity_km_per_mol": {"PBEsol": 86}}, {"assignment": "rock of CH₃ on Si", "at": "C113 C117 C121", "share_percent": 64, "mixed_with": "antisymmetric Si–C stretch of CH₃ on Si (22%)", "coupling_percent": 7, "modes": 2, "harmonic_per_cm": {"r²SCAN+rVV10": 666, "rev-vdW-DF2": 659, "PBEsol": 641}, "range_per_cm": [665, 694], "harmonic_with_D_per_cm": 502, "normal_intensity_km_per_mol": {"r²SCAN+rVV10": 0.1, "rev-vdW-DF2": 0.4, "PBEsol": 0.1}, "in_plane_intensity_km_per_mol": {"PBEsol": 33}}, {"assignment": "symmetric Si–C stretch of CH₃ on Si", "at": "C113 C117 C121", "share_percent": 72, "mixed_with": "symmetric Si–O stretch of O on two Si (16%)", "coupling_percent": 10, "modes": 1, "harmonic_per_cm": {"r²SCAN+rVV10": 600, "rev-vdW-DF2": 579, "PBEsol": 586}, "harmonic_with_D_per_cm": 545, "in_plane_intensity_km_per_mol": {"PBEsol": 1.8}, "bond_Å": {"r²SCAN+rVV10": 1.86, "rev-vdW-DF2": 1.871, "PBEsol": 1.864}, "force_constant_eV_per_Å2": 15.3}], "strongest_left_out_for_their_coupling": ["torsion of OH on Si", "antisymmetric Si–C stretch of CH₃ on Si"], "agreement": "rev-vdW-DF2's wavenumbers lie a mean 2.7% below r²SCAN+rVV10's, and it agrees on the order of 22 of 22 pairs of bands 20 to 200 cm⁻¹ apart. PBEsol's wavenumbers lie a mean 2.9% below r²SCAN+rVV10's, and it agrees on the order of 22 of 22 pairs of bands 20 to 200 cm⁻¹ apart."}, "after_the_step": {"moving_atoms": "AlSi₅C₂H₁₀O₅", "modes_given": "30 of 69", "bands": [{"assignment": "O–H stretch of weakly hydrogen-bonded OH on Si", "at": "O106", "share_percent": 77, "mixed_with": "O–H stretch of OH on Si (23%)", "modes": 1, "harmonic_per_cm": {"r²SCAN+rVV10": 3779, "rev-vdW-DF2": 3644, "PBEsol": 3616}, "with_anharmonicity_per_cm": 3587, "harmonic_with_D_per_cm": 2753, "bond_Å": {"r²SCAN+rVV10": 0.963, "rev-vdW-DF2": 0.974, "PBEsol": 0.977}, "force_constant_eV_per_Å2": 49.4, "hydrogen_bond": "2.50 Å from H to O"}, {"assignment": "O–H stretch of OH on Si", "at": "O97", "share_percent": 76, "mixed_with": "O–H stretch of weakly hydrogen-bonded OH on Si (23%)", "modes": 1, "harmonic_per_cm": {"r²SCAN+rVV10": 3779, "rev-vdW-DF2": 3654, "PBEsol": 3629}, "with_anharmonicity_per_cm": 3588, "harmonic_with_D_per_cm": 2752, "bond_Å": {"r²SCAN+rVV10": 0.963, "rev-vdW-DF2": 0.974, "PBEsol": 0.976}, "force_constant_eV_per_Å2": 48.8}, {"assignment": "O–H stretch of weakly hydrogen-bonded OH on Si", "at": "O105", "modes": 1, "harmonic_per_cm": {"r²SCAN+rVV10": 3724, "rev-vdW-DF2": 3601, "PBEsol": 3562}, "with_anharmonicity_per_cm": 3525, "harmonic_with_D_per_cm": 2713, "bond_Å": {"r²SCAN+rVV10": 0.966, "rev-vdW-DF2": 0.976, "PBEsol": 0.98}, "force_constant_eV_per_Å2": 47.3, "hydrogen_bond": "2.28 Å from H to C"}, {"assignment": "O–H stretch of hydrogen-bonded OH on Al and Si", "at": "O104", "modes": 1, "harmonic_per_cm": {"r²SCAN+rVV10": 3532, "rev-vdW-DF2": 3376, "PBEsol": 3243}, "with_anharmonicity_per_cm": 3322, "harmonic_with_D_per_cm": 2572, "normal_intensity_km_per_mol": {"r²SCAN+rVV10": 0.0, "rev-vdW-DF2": 0.2, "PBEsol": 1.1}, "bond_Å": {"r²SCAN+rVV10": 0.978, "rev-vdW-DF2": 0.991, "PBEsol": 0.999}, "force_constant_eV_per_Å2": 42.8, "hydrogen_bond": "2.15 Å from H to O"}, {"assignment": "antisymmetric C–H stretch of CH₃ on Al", "at": "C126 C134", "modes": 4, "harmonic_per_cm": {"r²SCAN+rVV10": 3059, "rev-vdW-DF2": 2979, "PBEsol": 3005}, "range_per_cm": [3051, 3068], "with_anharmonicity_per_cm": 2931, "harmonic_with_D_per_cm": 2260, "normal_intensity_km_per_mol": {"r²SCAN+rVV10": 28, "rev-vdW-DF2": 24, "PBEsol": 16}, "in_plane_intensity_km_per_mol": {"PBEsol": 35}, "bond_Å": {"r²SCAN+rVV10": 1.097, "rev-vdW-DF2": 1.105, "PBEsol": 1.107}, "force_constant_eV_per_Å2": 29.4}, {"assignment": "symmetric C–H stretch of CH₃ on Al", "at": "C126 C134", "modes": 2, "harmonic_per_cm": {"r²SCAN+rVV10": 2979, "rev-vdW-DF2": 2904, "PBEsol": 2919}, "with_anharmonicity_per_cm": 2851, "harmonic_with_D_per_cm": 2143, "normal_intensity_km_per_mol": {"r²SCAN+rVV10": 0.5, "rev-vdW-DF2": 0.4, "PBEsol": 1.4}, "in_plane_intensity_km_per_mol": {"PBEsol": 45}, "bond_Å": {"r²SCAN+rVV10": 1.098, "rev-vdW-DF2": 1.106, "PBEsol": 1.107}, "force_constant_eV_per_Å2": 29.2}, {"assignment": "antisymmetric deformation of CH₃ on Al", "at": "C126 C134", "modes": 4, "harmonic_per_cm": {"r²SCAN+rVV10": 1462, "rev-vdW-DF2": 1421, "PBEsol": 1398}, "range_per_cm": [1451, 1467], "harmonic_with_D_per_cm": 1056, "normal_intensity_km_per_mol": {"r²SCAN+rVV10": 1.9, "rev-vdW-DF2": 2.3, "PBEsol": 3.0}, "in_plane_intensity_km_per_mol": {"PBEsol": 10}}, {"assignment": "umbrella of CH₃ on Al", "at": "C126 C134", "modes": 2, "harmonic_per_cm": {"r²SCAN+rVV10": 1210, "rev-vdW-DF2": 1184, "PBEsol": 1153}, "range_per_cm": [1204, 1216], "harmonic_with_D_per_cm": 953, "normal_intensity_km_per_mol": {"r²SCAN+rVV10": 16, "rev-vdW-DF2": 9.0, "PBEsol": 41}, "in_plane_intensity_km_per_mol": {"PBEsol": 60}}, {"assignment": "bend of OH on Al and Si", "at": "O104", "modes": 1, "harmonic_per_cm": {"r²SCAN+rVV10": 1172, "rev-vdW-DF2": 1162, "PBEsol": 1189}}, {"assignment": "Si–O stretch of O on Al and Si", "at": "O98", "share_percent": 76, "mixed_with": "Al–O stretch of O on Al and Si (20%)", "modes": 1, "harmonic_per_cm": {"r²SCAN+rVV10": 1089, "rev-vdW-DF2": 1052, "PBEsol": 1067}, "harmonic_with_D_per_cm": 1091, "bond_Å": {"r²SCAN+rVV10": 1.589, "rev-vdW-DF2": 1.6, "PBEsol": 1.596}, "force_constant_eV_per_Å2": 31.6}, {"assignment": "Si–O stretch of OH on Si", "at": "O105 O106", "share_percent": 69, "mixed_with": "motion of the slab's own bonds (20%)", "modes": 2, "harmonic_per_cm": {"r²SCAN+rVV10": 978, "rev-vdW-DF2": 951, "PBEsol": 962}, "range_per_cm": [965, 983], "harmonic_with_D_per_cm": 953, "bond_Å": {"r²SCAN+rVV10": 1.618, "rev-vdW-DF2": 1.632, "PBEsol": 1.627}, "force_constant_eV_per_Å2": 28.3}, {"assignment": "Si–O stretch of OH on Si", "at": "O97", "share_percent": 44, "mixed_with": "bend of OH on Si (31%); motion of the slab's own bonds (23%)", "modes": 1, "harmonic_per_cm": {"r²SCAN+rVV10": 929, "rev-vdW-DF2": 909, "PBEsol": 906}, "bond_Å": {"r²SCAN+rVV10": 1.639, "rev-vdW-DF2": 1.653, "PBEsol": 1.652}, "force_constant_eV_per_Å2": 24.8}, {"assignment": "bend of OH on Si", "at": "O97 O105 O106", "share_percent": 51, "mixed_with": "Si–O stretch of OH on Si (30%); motion of the slab's own bonds (17%)", "modes": 3, "harmonic_per_cm": {"r²SCAN+rVV10": 893, "rev-vdW-DF2": 871, "PBEsol": 879}, "range_per_cm": [879, 905], "by_field_per_cm": {"normal": 898, "in_plane": 891}}, {"assignment": "Si–O stretch of OH on Al and Si", "at": "O104", "coupling_percent": 4, "modes": 1, "harmonic_per_cm": {"r²SCAN+rVV10": 829, "rev-vdW-DF2": 799, "PBEsol": 812}, "harmonic_with_D_per_cm": 806, "bond_Å": {"r²SCAN+rVV10": 1.684, "rev-vdW-DF2": 1.697, "PBEsol": 1.69}, "force_constant_eV_per_Å2": 17.9}, {"assignment": "rock of CH₃ on Al", "at": "C126 C134", "share_percent": 53, "mixed_with": "motion of the slab's own bonds (16%)", "coupling_percent": 13, "modes": 3, "harmonic_per_cm": {"r²SCAN+rVV10": 617, "rev-vdW-DF2": 604, "PBEsol": 597}, "range_per_cm": [587, 631], "by_field_per_cm": {"normal": 610, "in_plane": 619}, "harmonic_with_D_per_cm": 499}, {"assignment": "bend of OH on Al and Si", "at": "O104", "share_percent": 62, "mixed_with": "rock of CH₃ on Al (31%)", "coupling_percent": 7, "modes": 1, "harmonic_per_cm": {"r²SCAN+rVV10": 556, "rev-vdW-DF2": 561}, "harmonic_with_D_per_cm": 424}, {"assignment": "symmetric Al–C stretch of CH₃ on Al", "at": "C126 C134", "share_percent": 74, "coupling_percent": 11, "modes": 1, "harmonic_per_cm": {"r²SCAN+rVV10": 544, "rev-vdW-DF2": 527, "PBEsol": 531}, "harmonic_with_D_per_cm": 489, "bond_Å": {"r²SCAN+rVV10": 1.962, "rev-vdW-DF2": 1.972, "PBEsol": 1.968}, "force_constant_eV_per_Å2": 12.0}], "strongest_left_out_for_their_coupling": ["torsion of OH on Si", "rock of CH₃ on Al", "antisymmetric Al–C stretch of CH₃ on Al", "Al–O stretch of OH on Al and Si", "skeletal bend at Al on two C and two O"], "agreement": "rev-vdW-DF2's wavenumbers lie a mean 2.6% below r²SCAN+rVV10's, and it agrees on the order of 19 of 19 pairs of bands 20 to 200 cm⁻¹ apart. PBEsol's wavenumbers lie a mean 3.0% below r²SCAN+rVV10's, and it agrees on the order of 17 of 18 pairs of bands 20 to 200 cm⁻¹ apart.", "positions_Å": "Si73 4.88 7.49 11.09; Si74 1.26 10.64 11.16; Si81 5.02 12.24 11.41; Si82 1.26 15.45 11.52; Si83 8.79 9.08 11.54; O97 5.00 8.35 12.48; O98 1.64 11.29 12.56; H101 4.54 8.04 13.27; O104 4.63 11.38 12.81; O105 0.87 14.80 12.95; O106 8.66 8.39 12.99; H108 5.00 10.47 12.82; H109 1.49 14.20 13.40; H110 8.47 7.45 13.02; Al125 2.90 11.36 13.79; C126 2.99 13.09 14.70; H127 3.73 13.03 15.51; H128 2.06 13.40 15.18; H129 3.34 13.92 14.06; C134 3.10 9.66 14.76; H135 4.13 9.45 15.07; H136 2.50 9.66 15.67; H137 2.74 8.81 14.16"}, "difference_spectrum": {"about": "r²SCAN+rVV10's harmonic spectrum of the moving groups alone, after the step less before, for a field along the normal, with Gaussian lines 20 cm⁻¹ wide at half height. These are its largest peaks above 1030 cm⁻¹ that come from the bands given, each as the km/mol of one line of the same height. A band that only shifts makes a loss beside a gain, though one of the two can be too low or too weak to be listed. Gases aren't included. Nor are any groups that were held, whose intensities can change by as much or more, as an adsorbate screens or turns them.", "peaks": [{"per_cm": 3777, "mostly": "O–H stretch of OH on Si"}, {"per_cm": 3724, "mostly": "O–H stretch of weakly hydrogen-bonded OH on Si"}, {"per_cm": 3696, "mostly": "O–H stretch of weakly hydrogen-bonded OH on Si"}, {"per_cm": 3097, "loss": 16, "mostly": "antisymmetric C–H stretch of CH₃ on Si"}, {"per_cm": 3055, "gain": 22, "mostly": "antisymmetric C–H stretch of CH₃ on Al"}, {"per_cm": 3010, "mostly": "symmetric C–H stretch of CH₃ on Si"}, {"per_cm": 1464, "mostly": "antisymmetric deformation of CH₃ on Si"}, {"per_cm": 1275, "mostly": "umbrella of CH₃ on Si"}, {"per_cm": 1214, "gain": 13, "mostly": "umbrella of CH₃ on Al"}, {"per_cm": 1172, "mostly": "bend of OH on Al and Si"}, {"per_cm": 1105, "mostly": "Si–O stretch of O on Al and Si"}, {"per_cm": 1083, "loss": 200, "mostly": "antisymmetric Si–O stretch of O on two Si"}], "held_groups": "By PBEsol's forces in fields of ±0.1 V/Å, and with each bond as a local mode, the held bonds' stretches' summed normal intensity goes from 24 to 27 km/mol for 3 O–H."}, "run_times": ["r²SCAN+rVV10 relaxation in VASP, after a rough warm-up in PBEsol, 2 runs (120 to 124 atoms): 719 to 1,143 s each on 32 vCPUs (AMD EPYC).", "r²SCAN+rVV10 force constants and dipole derivatives by finite differences in VASP, after a rough warm-up in PBEsol, 23 runs (120 to 124 atoms): 1,273 to 6,281 s each on 32 vCPUs (AMD EPYC, Intel Xeon).", "rev-vdW-DF2 relaxation in VASP, after a rough warm-up in PBEsol, 2 runs (120 to 124 atoms): 987 to 1,620 s each on 16 vCPUs (AMD EPYC).", "rev-vdW-DF2 force constants and dipole derivatives by finite differences in VASP, after a rough warm-up in PBEsol, 19 runs (120 to 124 atoms): 882 to 6,042 s each on 16 vCPUs (AMD EPYC, Intel Xeon).", "PBEsol relaxation in VASP, after a rough warm-up in PBEsol, 2 runs (120 to 124 atoms): 939 to 1,532 s each on 16 vCPUs (AMD EPYC).", "PBEsol force constants and dipole derivatives by finite differences in VASP, after a rough warm-up in PBEsol, 19 runs (120 to 124 atoms): 412 to 4,031 s each on 16 vCPUs (AMD EPYC, Intel Xeon).", "PBEsol Born charges by perturbation theory in VASP, after a rough warm-up in PBEsol, 2 runs (120 to 124 atoms): 3,036 to 4,672 s each on 16 vCPUs (Intel Xeon).", "PBEsol forces in two fields along the normal in VASP, after a rough warm-up in PBEsol, 2 runs (120 to 124 atoms): 316 to 406 s each on 16 vCPUs (AMD EPYC)."]}